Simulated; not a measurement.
{"formula": "YbAuIn", "space_group": "P-62m", "property": "dilute substitutional solute", "of": {"solute": "Bi"}, "method": {"name": "r²SCAN supercell, relaxed in a fixed cell and corrected for its strain", "program": "dft", "known_error": "In pure non-magnetic metals, plain r²SCAN missed 22 measured heats of solution by 0.13 eV on average and up to 0.5, 32 changes of volume by 0.6 Å³ and up to 3.8, with transition metals' the worst, and 18 bindings with a vacancy by 0.07 eV and up to 0.2, and all three heats at saturation were 0.3 to 0.7 eV too high; no compound was checked."}, "notes": ["One atom of Bi took the place of one of Au or In or Yb in a supercell of 54 atoms that repeats every 11.1 Å, and the atoms were relaxed in the fixed cell. Each of four unlike sites was calculated.", "An element's sites are numbered in the order in which the structure lists them.", "The values leave out spin–orbit coupling.", "The remaining notes are on the crystal's structure and ground state.", "r²SCAN binds trivalent Yb too weakly, by about 0.6 eV for each Yb atom beyond its usual error, and divalent YbCl₂ by 0.4, in our tests against measurement. It also puts Yb's filled 4f levels too high, which narrows the gap of a compound of divalent Yb or closes it."], "caution": "The crystal's structure or ground state is in some doubt; see the notes after the results.", "values": {"replaces": "Au", "site": ["Au", "2d", "1/3", "2/3", 0.5], "heat_of_solution_from_its_element_eV": -0.62, "chemical_potential_of_the_replaced_atom_for_that_heat_from_its_element_eV": -1.16, "heat_of_solution_at_saturation_eV": 0.19, "change_of_volume_Å3_per_solute_atom": 14.4}, "structure": {"cell": {"a": 7.733, "c": 3.998}, "sites": [["Yb", "3f", 0.4061, 0, 0], ["Au", "1a", 0, 0, 0], ["Au", "2d", "1/3", "2/3", 0.5], ["In", "3g", 0.7397, 0, 0.5]], "relaxed_in": "r²SCAN", "starting_structure": "a measured one from the Crystallography Open Database"}, "ground_state": {"method": "r²SCAN", "program": "dft", "energy_above_hull_meV_per_atom": 0, "magnetic_order": "none"}, "notes_on_the_results": {"notes": ["Its heat of solution on Au2 is −0.62 eV, counted from rhombohedral Bi (space group R-3m), so dissolving it gives off heat. That is for the growth of the host that favours the solute most, with a chemical potential, counted from the element at 0 K, of −1.16 eV for Au, in equilibrium with solid YbIn from the Materials Project. The heat would be −0.20 eV on In, 0.23 eV on Yb and 0.29 eV on Au1, in the growth that favours each. So those differences needn't be site preferences. The Bi prefers the site of Au2 to that of In by 0.43 eV where the host is grown poorest in Au, the site of Au2 to that of In by 0.42 eV where it is poorest in In, and the site of Au2 to that of In by 0.01 eV where it is poorest in Yb. At saturation the heat on Au2 is 0.19 eV, with chemical potentials, counted from the elements at 0 K, of −0.35 eV for Bi and −0.70 eV for Au, in equilibrium with solid YbAuIn₂ from the Materials Project, solid Yb₄Bi₃ from the Materials Project and solid Yb₂Au₃In₅ from the Materials Project. The higher the heat at saturation, the less dissolves.", "With the Bi on Au2, relaxing moves the nearest atoms: 3 In by 0.18 Å outwards; 6 Yb by 0.12 Å outwards. The Bi stays on the site, and as nearest neighbours has 3 In at 3.08 Å and 6 Yb at 3.20 Å. By the cell's stress and the host's bulk modulus, each atom of Bi would swell the crystal by 14.4 Å³, or 62% of a mean atom's volume. For the fixed cell's strain, 0.03 eV has been taken off its energy there. For a large misfit, larger cells changed the heats by up to 0.2 eV in our three tests, and may change them by more. This state has no moments, and no run started with one on the solute.", "On In the Bi would change the volume by +6.9 Å³, and has 4 Au at 2.96 to 3.00 Å and 6 Yb at 3.27 to 3.40 Å. On Yb it would change the volume by +4.0 Å³, and has 5 Au at 3.08 to 3.16 Å and 6 In at 3.35 to 3.38 Å. On Au1 it would change the volume by +18.1 Å³, and has 6 In at 3.03 Å and 3 Yb at 3.21 Å.", "No site between the atoms was calculated. Each cell was relaxed again after the Bi had been pushed 0.3 Å off its place, so that no symmetry could hold it. That gained no more than 0.02 eV. A lower form may still have been missed. Zero-point motion and the entropy of vibrations are left out.", "The remaining notes are on the crystal's structure and ground state.", "Learned potentials relaxed some other structures of this formula and put them higher, and DFT didn't calculate them, so one may still be lower.", "Spin–orbit coupling takes the ground state's density of states at the Fermi level from 0.95 to 1.69 per eV per atom. So large a change may come from a sharp peak, and is then unreliable."]}, "run_times": {"this_property": ["Choice of a supercell: 2 s on 16 vCPUs (Intel Xeon).", "r²SCAN single point, 11 runs: from 49 s (9 atoms, 1,050 k-points) to 11 min (54 atoms, 175 k-points) on 16 vCPUs, summing to 38 min.", "r²SCAN relaxation in a fixed cell, 12 runs (54 atoms, 3×3×3 k-mesh): from 35 s (3 steps) to 2.3 min (6 steps) on 16 vCPUs (AMD EPYC), summing to 16 min.", "Together these used 14 vCPU-hours.", "Its runs, timed or not, include those on the perfect crystal, but not any shared ones behind its elements' energies and its competing phases."]}}